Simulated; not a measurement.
{"material": "Na(110) on WSi-ended W₅Si₃(110) (W₅Si₃ structure)", "family": "metal films on silicides and a germanide", "design": {"metal": "Na(110)", "substrate": "W5Si3(110):WSi"}, "interface": "Na(110) on WSi-ended W₅Si₃(110) (W₅Si₃ structure)", "metal_structure": "bcc", "model": "A clean film on a clean face, at 0 K. It is strained to a common cell with at least six of its atoms to a layer, and never to a smaller one or a multiple of that, even where the two lattices match, so it usually meets the face at many different sites. The work of adhesion is the work to part them, or twice the metal's surface energy if that is less. The contact angle follows from it by the Young–Dupré equation.", "method": "r²SCAN+rVV10 with PAW at 450 eV, in the DFT code. The learned potential PET-MAD searched for the face's reconstruction and the film's placing, and DFT relaxed the lowest that it found, with the ceramic's lower half held and the film's outer layers rigid. There is no dipole correction. Each material's crystal and surface energy, and an insulator's band edges, were calculated once beforehand, and aren't among this design's timed runs.", "check_against_measurements": {"summary": "No measurement of wetting was found for these crystals, so the values are unchecked. On insulating oxides and halides, the same method's changes were 0.73 J/m² off, against 0.84 for predicting none.", "properties": {}}, "warnings": ["This face's ending names its highest atoms, or an ionic crystal's highest cation, which needn't make up its whole outer plane."], "caution": "Some of these results are doubtful; see the notes after them.", "work_of_adhesion_J_per_m2": 0.53, "work_to_part_J_per_m2": 1.51, "work_to_part_before_sides_relax_J_per_m2": 1.61, "work_to_part_by_PET_MAD_J_per_m2": 1.19, "given_back_as_sides_relax_J_per_m2": {"film": 0.07, "ceramic": 0.02}, "contact_angle_degrees": 0, "metal_surface_energy_J_per_m2": 0.26, "ceramic_surface_energy_mean_of_both_faces_J_per_m2": 2.75, "first_layer_above_highest_ceramic_atom_angstrom": 2.28, "first_layer_to_nearest_ceramic_atom": {"Na–W": {"least_angstrom": 3.05, "mean_angstrom": 3.16, "film_atoms": 8, "film_atoms_near_the_least": 8, "near_means_within_angstrom": 0.35}, "Na–Si": {"least_angstrom": 3.02, "mean_angstrom": 3.37, "film_atoms": 8, "film_atoms_near_the_least": 4, "near_means_within_angstrom": 0.35}}, "in_the_top_angstrom_of_a_cell_of_the_bare_face": "1 Si and 2 W", "area_angstrom2": 100.4, "film_principal_strains": [0.0144, -0.0124], "angle_as_laid_between_film_shortest_in_plane_bond_and_face_shortest_repeat_degrees": 0.0, "k_mesh": [4, 2, 1], "crystals": ["W₅Si₃ is indexed in I4/mcm, with a = 9.601 Å, c = 4.930 Å, as DFT relaxed it. It started from the Materials Project's entry mp-31219, which PET-MAD relaxed first."], "structure_relaxed_by_PET_MAD": {"cell_angstrom": [[5.54, 4.634, 0.0], [-10.588, 9.269, 0.0], [0.0, 0.0, 35.122]], "elements": ["W", "W", "W", "W", "W", "W", "Si", "Si", "Si", "W", "W", "W", "W", "W", "W", "Si", "Si", "Si", "Si", "Si", "Si", "W", "W", "W", "W", "W", "W", "W", "W", "W", "W", "W", "W", "Si", "Si", "Si", "W", "W", "W", "W", "W", "W", "Si", "Si", "Si", "Si", "Si", "Si", "W", "W", "W", "W", "W", "W", "Si", "Si", "Si", "W", "W", "W", "W", "W", "W", "Si", "Si", "Si", "Si", "Si", "Si", "W", "W", "W", "W", "W", "W", "W", "W", "W", "W", "W", "W", "Si", "Si", "Si", "W", "W", "W", "W", "W", "W", "Si", "Si", "Si", "Si", "Si", "Si", "Na", "Na", "Na", "Na", "Na", "Na", "Na", "Na", "Na", "Na", "Na", "Na", "Na", "Na", "Na", "Na", "Na", "Na", "Na", "Na", "Na", "Na", "Na", "Na", "Na", "Na", "Na", "Na", "Na", "Na", "Na", "Na"], "positions_angstrom": [[-1.412, 9.97, 17.94], [0.285, 5.353, 17.923], [-8.608, 9.986, 17.935], [-4.517, 6.233, 17.936], [2.724, 6.235, 17.922], [-6.18, 10.888, 17.938], [-6.552, 8.108, 18.1], [0.669, 8.086, 18.153], [2.345, 3.496, 18.144], [-4.348, 8.911, 17.072], [-2.682, 4.301, 17.093], [4.542, 4.27, 17.042], [-3.229, 11.947, 17.078], [-1.529, 7.319, 17.045], [0.148, 2.656, 17.098], [-2.351, 9.647, 15.682], [-0.666, 4.986, 15.686], [-9.568, 9.639, 15.689], [-3.547, 6.587, 15.689], [-1.859, 1.966, 15.685], [-5.222, 11.207, 15.682], [-6.148, 6.963, 15.675], [1.081, 6.966, 15.677], [2.763, 2.33, 15.686], [-6.971, 9.259, 15.671], [0.249, 9.257, 15.684], [1.932, 4.622, 15.673], [-3.26, 11.934, 14.344], [-1.577, 7.296, 14.34], [0.108, 2.661, 14.346], [-4.315, 8.922, 14.346], [-2.635, 4.295, 14.348], [4.59, 4.291, 14.341], [-6.555, 8.105, 13.39], [0.667, 8.11, 13.392], [2.351, 3.467, 13.392], [-4.434, 6.258, 13.305], [2.788, 6.258, 13.304], [-6.116, 10.893, 13.303], [-1.455, 9.96, 13.305], [0.228, 5.328, 13.306], [-8.678, 9.961, 13.306], [-2.104, 5.792, 12.293], [-0.421, 1.161, 12.293], [-3.786, 10.428, 12.294], [-2.946, 8.11, 12.292], [-1.263, 3.476, 12.296], [-4.628, 12.744, 12.292], [-7.839, 7.644, 11.274], [-0.616, 7.644, 11.274], [1.067, 3.01, 11.274], [-5.274, 8.576, 11.274], [-3.591, 3.941, 11.274], [3.631, 3.941, 11.274], [-5.715, 5.793, 11.167], [1.508, 5.793, 11.167], [-7.398, 10.427, 11.167], [-3.466, 6.61, 10.247], [-1.783, 1.975, 10.247], [-5.149, 11.244, 10.247], [-2.424, 9.611, 10.247], [-0.741, 4.976, 10.247], [-9.646, 9.611, 10.247], [-3.165, 11.964, 8.897], [-1.482, 7.33, 8.897], [0.201, 2.696, 8.897], [-4.408, 8.89, 8.897], [-2.725, 4.256, 8.897], [4.497, 4.256, 8.897], [-6.98, 9.277, 8.89], [-5.297, 4.643, 8.89], [1.925, 4.643, 8.89], [-6.132, 6.943, 8.89], [1.09, 6.943, 8.89], [-7.815, 11.578, 8.89], [-2.383, 9.626, 7.539], [-0.7, 4.992, 7.539], [-9.605, 9.626, 7.539], [-3.507, 6.595, 7.539], [-1.824, 1.96, 7.539], [-5.19, 11.229, 7.539], [-5.715, 5.794, 6.473], [1.508, 5.794, 6.473], [-7.398, 10.428, 6.473], [-5.275, 8.574, 6.581], [-3.592, 3.94, 6.581], [3.63, 3.94, 6.581], [-7.837, 7.646, 6.581], [-0.614, 7.646, 6.581], [1.069, 3.012, 6.581], [-2.945, 8.11, 5.501], [-1.262, 3.476, 5.501], [-4.628, 12.744, 5.501], [-2.102, 5.793, 5.5], [-0.42, 1.159, 5.5], [-3.785, 10.427, 5.5], [0.272, 9.708, 20.84], [3.544, 11.572, 20.058], [-2.862, 11.968, 20.304], [-4.656, 9.033, 20.263], [-5.634, 13.947, 20.062], [-2.457, 15.905, 20.813], [-6.344, 17.408, 20.091], [-9.111, 15.125, 20.898], [2.293, 8.698, 23.661], [-0.65, 6.547, 23.699], [0.818, 12.108, 23.674], [-2.07, 9.883, 23.59], [-3.054, 13.542, 23.679], [-5.681, 11.118, 23.584], [-4.455, 16.972, 23.661], [-7.049, 14.481, 23.709], [0.172, 9.382, 26.645], [2.942, 11.699, 26.645], [-1.09, 12.858, 26.645], [-3.86, 10.541, 26.645], [-5.122, 14.016, 26.645], [-2.352, 16.334, 26.645], [-6.384, 17.492, 26.645], [-9.154, 15.175, 26.645], [2.188, 8.803, 29.622], [-0.582, 6.486, 29.622], [0.926, 12.279, 29.622], [-1.844, 9.961, 29.622], [-3.106, 13.437, 29.622], [-5.876, 11.12, 29.622], [-4.368, 16.913, 29.622], [-7.138, 14.596, 29.622]]}, "structure_relaxed_by_DFT": {"cell_angstrom": [[5.54, 4.634, 0.0], [-10.588, 9.269, 0.0], [0.0, 0.0, 35.122]], "elements": ["W", "W", "W", "W", "W", "W", "Si", "Si", "Si", "W", "W", "W", "W", "W", "W", "Si", "Si", "Si", "Si", "Si", "Si", "W", "W", "W", "W", "W", "W", "W", "W", "W", "W", "W", "W", "Si", "Si", "Si", "W", "W", "W", "W", "W", "W", "Si", "Si", "Si", "Si", "Si", "Si", "W", "W", "W", "W", "W", "W", "Si", "Si", "Si", "W", "W", "W", "W", "W", "W", "Si", "Si", "Si", "Si", "Si", "Si", "W", "W", "W", "W", "W", "W", "W", "W", "W", "W", "W", "W", "Si", "Si", "Si", "W", "W", "W", "W", "W", "W", "Si", "Si", "Si", "Si", "Si", "Si", "Na", "Na", "Na", "Na", "Na", "Na", "Na", "Na", "Na", "Na", "Na", "Na", "Na", "Na", "Na", "Na", "Na", "Na", "Na", "Na", "Na", "Na", "Na", "Na", "Na", "Na", "Na", "Na", "Na", "Na", "Na", "Na"], "positions_angstrom": [[-1.416, 9.964, 17.909], [0.276, 5.362, 17.886], [-8.596, 9.991, 17.889], [-4.523, 6.235, 17.888], [2.74, 6.232, 17.885], [-6.164, 10.899, 17.908], [-6.557, 8.114, 18.049], [0.682, 8.092, 18.095], [2.33, 3.504, 18.089], [-4.281, 8.931, 17.076], [-2.609, 4.325, 17.099], [4.596, 4.291, 17.039], [-3.294, 11.928, 17.076], [-1.579, 7.298, 17.037], [0.081, 2.633, 17.102], [-2.327, 9.66, 15.654], [-0.643, 4.992, 15.653], [-9.556, 9.652, 15.655], [-3.557, 6.575, 15.657], [-1.88, 1.962, 15.652], [-5.247, 11.196, 15.654], [-6.135, 6.964, 15.655], [1.083, 6.963, 15.654], [2.764, 2.328, 15.665], [-6.98, 9.26, 15.654], [0.252, 9.262, 15.665], [1.932, 4.627, 15.652], [-3.257, 11.93, 14.348], [-1.571, 7.3, 14.34], [0.11, 2.663, 14.347], [-4.318, 8.927, 14.347], [-2.635, 4.293, 14.347], [4.586, 4.288, 14.34], [-6.557, 8.111, 13.379], [0.667, 8.118, 13.38], [2.348, 3.471, 13.38], [-4.43, 6.261, 13.299], [2.792, 6.257, 13.294], [-6.113, 10.896, 13.292], [-1.462, 9.961, 13.291], [0.222, 5.332, 13.294], [-8.683, 9.962, 13.298], [-2.105, 5.793, 12.286], [-0.421, 1.16, 12.287], [-3.787, 10.428, 12.287], [-2.946, 8.111, 12.287], [-1.262, 3.477, 12.291], [-4.627, 12.745, 12.287], [-7.839, 7.644, 11.274], [-0.616, 7.644, 11.274], [1.067, 3.01, 11.274], [-5.274, 8.576, 11.274], [-3.591, 3.941, 11.274], [3.631, 3.941, 11.274], [-5.715, 5.793, 11.167], [1.508, 5.793, 11.167], [-7.398, 10.427, 11.167], [-3.466, 6.61, 10.247], [-1.783, 1.975, 10.247], [-5.149, 11.244, 10.247], [-2.424, 9.611, 10.247], [-0.741, 4.976, 10.247], [-9.646, 9.611, 10.247], [-3.165, 11.964, 8.897], [-1.482, 7.33, 8.897], [0.201, 2.696, 8.897], [-4.408, 8.89, 8.897], [-2.725, 4.256, 8.897], [4.497, 4.256, 8.897], [-6.98, 9.277, 8.89], [-5.297, 4.643, 8.89], [1.925, 4.643, 8.89], [-6.132, 6.943, 8.89], [1.09, 6.943, 8.89], [-7.815, 11.578, 8.89], [-2.383, 9.626, 7.539], [-0.7, 4.992, 7.539], [-9.605, 9.626, 7.539], [-3.507, 6.595, 7.539], [-1.824, 1.96, 7.539], [-5.19, 11.229, 7.539], [-5.715, 5.794, 6.473], [1.508, 5.794, 6.473], [-7.398, 10.428, 6.473], [-5.275, 8.574, 6.581], [-3.592, 3.94, 6.581], [3.63, 3.94, 6.581], [-7.837, 7.646, 6.581], [-0.614, 7.646, 6.581], [1.069, 3.012, 6.581], [-2.945, 8.11, 5.501], [-1.262, 3.476, 5.501], [-4.628, 12.744, 5.501], [-2.102, 5.793, 5.5], [-0.42, 1.159, 5.5], [-3.785, 10.427, 5.5], [0.272, 9.725, 20.772], [3.585, 11.589, 20.047], [-2.939, 11.921, 20.224], [-4.639, 8.993, 20.223], [-5.653, 13.925, 20.055], [-2.383, 15.824, 20.764], [-6.329, 17.399, 20.093], [-9.105, 15.106, 20.82], [2.289, 8.657, 23.607], [-0.683, 6.546, 23.634], [0.866, 12.093, 23.63], [-2.037, 9.905, 23.536], [-3.058, 13.533, 23.628], [-5.678, 11.084, 23.532], [-4.43, 16.997, 23.602], [-6.998, 14.474, 23.638], [0.176, 9.379, 26.598], [2.945, 11.696, 26.598], [-1.087, 12.855, 26.598], [-3.856, 10.538, 26.598], [-5.119, 14.014, 26.598], [-2.349, 16.331, 26.598], [-6.381, 17.489, 26.598], [-9.15, 15.172, 26.598], [2.192, 8.8, 29.575], [-0.578, 6.483, 29.575], [0.929, 12.276, 29.575], [-1.84, 9.958, 29.575], [-3.103, 13.434, 29.575], [-5.872, 11.117, 29.575], [-4.365, 16.91, 29.575], [-7.134, 14.593, 29.575]]}, "work_of_adhesion_is_capped": "The calculated work to part is larger than the metal's own work of cohesion, so the work of adhesion is the latter. The work to part is the interface's, and a margin of under about 0.1 J/m² doesn't settle which would break first.", "notes_on_the_results": {"warnings": ["The first layer's atoms have moved sideways against one another by 0.9 Å in rms, so that layer has turned or rearranged under the rest of the film, and the results are for that structure. In PET-MAD this placing takes 1.19 J/m² to part, against a median of 1.19 for all 16."]}, "run_times": ["search of a film's placings with PET-MAD (128 atoms): 81 s on 16 vCPUs (Intel Xeon).", "r²SCAN+rVV10 relaxation of a slab, 5 runs (32 to 128 atoms): 42 to 711 s each on 16 vCPUs (Intel Xeon)."]}